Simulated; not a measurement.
{"formula": "Rb3Mn2Br7", "space_group": "I4/mmm", "property": "infrared spectrum", "method": {"name": "r²SCAN+U+rVV10 (U = 1.7 eV on Mn), from the harmonic vibrations at Γ and the Born charges, with those charges from Berry phases, and with the electronic permittivity in HSE06", "program": "dft", "known_error": "In our tests of r²SCAN on 200 measured infrared and Raman lines of 41 crystals, half of the frequencies were within 1.6% and nine in ten within 7%, soft ones worst, but no intensity was compared with a measurement; none of those tests was on a magnet."}, "notes": ["By symmetry, the optical modes are 4A1g + B1g + 5Eg, seen in Raman spectra alone; 5A2u + 6Eu, seen in infrared spectra alone; and B2u, seen in neither.", "Only a few kinds of bond are examined in naming a mode's motion, so it may also stretch others.", "The magnetic order has less symmetry than the atoms, and the modes are averaged over its domains, so any splitting that it causes is left out.", "The lines are at their harmonic, transverse frequencies. Stability away from Γ wasn't calculated. Intensities are areas, averaged over directions and for a mole of the formula as it's written. A relative one has the largest as 100, and is null where symmetry forbids the line. Brackets give the direction of the field that is absorbed. Only the main shares of the kinetic energy are given.", "The remaining notes are on the crystal's structure and ground state.", "In our tests on five chlorides and bromides, the gap in r²SCAN with a U was up to 1.5 eV too narrow.", "r²SCAN+U+rVV10 can choose the wrong magnetic order, or give one to a crystal that really has none."], "caution": "Some of these results are doubtful; see the notes after them.", "structure": {"cell": {"a": 5.323, "c": 27.362}, "sites": [["Rb", "2a", 0, 0, 0], ["Rb", "4e", 0, 0, 0.1803], ["Mn", "4e", 0, 0, 0.4001], ["Br", "2b", 0, 0, 0.5], ["Br", "4e", 0, 0, 0.3039], ["Br", "8g", 0, 0.5, 0.0949]], "relaxed_in": "r²SCAN+U+rVV10 (U = 1.7 eV on Mn)", "starting_structure": "a calculated one from the Materials Project"}, "values": {"infrared_active_lines": 11, "strongest_line_cm-1": 176, "its_intensity_km_per_mol": 566, "total_intensity_km_per_mol": 1386, "highest_polar_longitudinal_frequency_cm-1": 214, "lines": [{"frequency_cm-1": 28, "symmetry": "Eg", "relative_intensity": null, "raman_active": true, "kinetic_energy": "Br 54%, Rb 37%"}, {"frequency_cm-1": 45, "symmetry": "Eu (⊥ c)", "relative_intensity": 0, "raman_active": false, "kinetic_energy": "Rb 93%"}, {"frequency_cm-1": 48, "symmetry": "Eu (⊥ c)", "relative_intensity": 14, "raman_active": false, "kinetic_energy": "Br 54%, Rb 43%"}, {"frequency_cm-1": 52, "symmetry": "Eg", "relative_intensity": null, "raman_active": true, "kinetic_energy": "Br 64%, Rb 34%"}, {"frequency_cm-1": 62, "symmetry": "Eu (⊥ c)", "relative_intensity": 1, "raman_active": false, "kinetic_energy": "Br 75%, Rb 18%"}, {"frequency_cm-1": 63, "symmetry": "A2u (∥ c)", "relative_intensity": 0, "raman_active": false, "kinetic_energy": "Rb 83%"}, {"frequency_cm-1": 63, "symmetry": "A1g", "relative_intensity": null, "raman_active": true, "kinetic_energy": "Br 70%, Rb 27%"}, {"frequency_cm-1": 65, "symmetry": "Eg", "relative_intensity": null, "raman_active": true, "kinetic_energy": "Br 62%, Rb 27%"}, {"frequency_cm-1": 67, "symmetry": "B2u", "relative_intensity": null, "raman_active": false, "kinetic_energy": "Br 100%"}, {"frequency_cm-1": 68, "symmetry": "B1g", "relative_intensity": null, "raman_active": true, "kinetic_energy": "Br 100%"}, {"frequency_cm-1": 70, "symmetry": "Eu (⊥ c)", "relative_intensity": 2, "raman_active": false, "kinetic_energy": "Br 82%, Rb 16%"}, {"frequency_cm-1": 80, "symmetry": "A2u (∥ c)", "relative_intensity": 16, "raman_active": false, "kinetic_energy": "Rb 64%, Br 36%"}, {"frequency_cm-1": 81, "symmetry": "A1g", "relative_intensity": null, "raman_active": true, "kinetic_energy": "Rb 48%, Br 31%, Mn 21%"}, {"frequency_cm-1": 84, "symmetry": "Eg", "relative_intensity": null, "raman_active": true, "kinetic_energy": "Br 56%, Mn 41%"}, {"frequency_cm-1": 85, "symmetry": "Eu (⊥ c)", "relative_intensity": 54, "raman_active": false, "kinetic_energy": "Br 57%, Mn 41%"}, {"frequency_cm-1": 96, "symmetry": "A2u (∥ c)", "relative_intensity": 4, "raman_active": false, "kinetic_energy": "Br 52%, Mn 31%, Rb 17%"}, {"frequency_cm-1": 110, "symmetry": "A1g", "relative_intensity": null, "raman_active": true, "kinetic_energy": "Br 65%, Rb 24%"}, {"frequency_cm-1": 149, "symmetry": "A2u (∥ c)", "relative_intensity": 2, "raman_active": false, "kinetic_energy": "Br 90%", "motion": "stretches Mn–Br"}, {"frequency_cm-1": 164, "symmetry": "A2u (∥ c)", "relative_intensity": 51, "raman_active": false, "kinetic_energy": "Br 51%, Mn 49%", "motion": "stretches Mn–Br"}, {"frequency_cm-1": 175, "symmetry": "Eg", "relative_intensity": null, "raman_active": true, "kinetic_energy": "Br 64%, Mn 36%", "motion": "stretches Mn–Br"}, {"frequency_cm-1": 176, "symmetry": "Eu (⊥ c)", "relative_intensity": 100, "raman_active": false, "kinetic_energy": "Br 64%, Mn 36%", "motion": "stretches Mn–Br"}, {"frequency_cm-1": 191, "symmetry": "A1g", "relative_intensity": null, "raman_active": true, "kinetic_energy": "Mn 65%, Br 34%", "motion": "stretches Mn–Br"}]}, "ground_state": {"method": "r²SCAN+U+rVV10", "program": "dft", "energy_above_hull_meV_per_atom": 11, "magnetic_order": "antiferromagnetic"}, "notes_on_the_results": {"notes": ["Those differ slightly, which adds to the error of any difference between the runs, and can by itself fail a check.", "The field's k-mesh was a little too coarse. So HSE06's response is corrected by half of the change that PBEsol+U shows from that mesh to a converged one, since HSE06's electronic permittivity changed by about that share in our tests. Uncorrected, the mean electronic permittivity is 3.12. In our tests HSE06's electronic permittivity was 5% below the measured one in MnO, and 7 to 25% below PBEsol+U's in four oxides.", "The Born charges, as means over directions and each element's atoms, are 1.24 for Rb, 2.59 for Mn and −1.27 for Br. A line's dipole needn't follow from the mean Born charges, since their principal values run from −2.28 to −0.73 for Br."]}, "run_times": {"this_property": ["r²SCAN+U+rVV10 finite-difference Γ-point phonons with their ground state (24 atoms, 15 k-points, spin-polarised): 2.9 min on 16 vCPUs (AMD EPYC).", "r²SCAN+U+rVV10 single point with Berry-phase polarisation, 17 runs (24 atoms, 3×3×3 k-mesh, spin-polarised): 12 to 40 s each on 16 vCPUs (AMD EPYC), summing to 7.2 min.", "HSE06 single point (24 atoms, 6 k-points, spin-polarised): 27 s on 16 vCPUs (AMD EPYC).", "HSE06 DFPT permittivity and Born charges with their ground state (24 atoms, 6 k-points, spin-polarised): 27 min on 32 vCPUs (AMD EPYC).", "PBEsol+U single point (24 atoms, 15 k-points, spin-polarised): 14 s on 4 vCPUs (AMD EPYC).", "PBEsol+U single point (24 atoms, 75 k-points, spin-polarised): 12 s on 16 vCPUs (AMD EPYC).", "PBEsol+U single point with band energies, 3 runs (24 atoms, 75 k-points, spin-polarised): from 22 s (bands at 11 k-points) to 30 s (bands at 29 k-points) on 16 vCPUs (AMD EPYC), summing to 74 s.", "PBEsol+U DFPT permittivity and Born charges with their ground state (24 atoms, 6 k-points, spin-polarised): 81 s on 16 vCPUs (AMD EPYC).", "PBEsol+U DFPT permittivity and Born charges with their ground state (24 atoms, 15 k-points, further k-points of its own for the field's response, spin-polarised): 68 s on 16 vCPUs (AMD EPYC).", "Together these used 18 vCPU-hours."]}}